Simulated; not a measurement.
{"formula": "La2CuAg2", "space_group": "Amm2", "property": "optical response and colour of a metal", "method": {"name": "r²SCAN", "program": "dft", "known_error": "In our tests on 21 metals, its reflectance near 633 nm missed the measured one by 4 percentage points in the median, but by 19 to 28 in copper, TiN and AuAl₂, and in an earlier test by 38 in VN."}, "notes": ["The spectrum is that of independent particles, without local fields or spin–orbit coupling. The free electrons' damping isn't calculated, but taken as 0.1 eV. The transitions between bands are smeared by 0.1 eV, and their lifetimes, which would smooth peaks and dips, are left out.", "A reflectance is a flat surface's at normal incidence, and the colour is that of its mirror reflection in daylight. They and ε are means over polarisations. The film is free-standing and has that mean ε, and the sunlight is AM1.5G. The sphere is far smaller than the wavelength, and a value for a range is a mean over photon energy. The dip is the lowest clear local minimum from 390 to 750 nm, and its place is only rough.", "r²SCAN puts the filled d bands of Cu and Ag too high, so any transitions from them begin too low, in a true metal by some tenths of an eV. r²SCAN misplaces the f levels of La, so the transitions from or to them are unreliable.", "The lowest plasmon is taken as the first energy at which ε₁ rises through zero with an ε₂ under 2, or under 5 if that zero is sharp. The strongest peak of energy loss can lie far higher. Over 8 eV ε₁ often grazes zero, so the plasmon can be many eV wide, and another zero could have counted. Its energy hasn't been tested against measurement."], "structure": {"cell": {"a": 3.881, "b": 4.306, "c": 14.748}, "sites": [["La", "2a", 0, 0, 0], ["La", "2a", 0, 0, 0.2448], ["Cu", "2b", 0.5, 0, 0.427], ["Ag", "2b", 0.5, 0, 0.619], ["Ag", "2b", 0.5, 0, 0.8238]], "relaxed_in": "r²SCAN", "starting_structure": "a calculated one from the Alexandria database"}, "values": {"unscreened_plasma_energy_of_free_electrons_eV": 3.86, "least_unscreened_plasma_energy_over_polarisations_eV": 3.62, "polarisation_of_plasmon_and_onset": "along b", "lowest_plasmon_eV": 10.88, "interband_onset_eV": null, "reflectance_percent": {"450 nm": 41, "550 nm": 56, "633 nm": 66, "650 nm": 68}, "permittivity_at_633_nm": {"ε1": -8.8, "ε2": 9.4}, "dip_in_reflectance": {"wavelength_nm": 410, "reflectance_percent": 39}, "interband_ε2": {"0.5 eV": 77, "0.75 eV": 63, "1 eV": 43, "1.25 eV": 35, "1.5 eV": 19, "2 eV": 9.0, "3 eV": 7.9, "5 eV": 5.3}, "plasmonic_quality_−ε1/ε2_at_633_nm": 0.93, "colour_CIELAB": {"L*": 80, "a*": 1, "b*": 15, "C*": 16}, "sunlight_absorbed_by_an_opaque_piece_percent": 35, "daylight_through_a_10_nm_film_percent": 43, "width_of_hyperbolic_range_eV": 0.0, "absorption_of_a_small_sphere_in_water_um2_per_um3": {"400 to 700 nm": 29, "700 to 1350 nm": 4.3}, "mean_interband_ε2_from_800_to_2500_nm": 46}, "ground_state": {"method": "r²SCAN", "program": "dft", "energy_above_hull_meV_per_atom": 33, "magnetic_order": "none"}, "notes_on_the_results": {"notes": ["The free electrons' plasma energy is 3.86 eV (3.9 along a, 4.0 along b and 3.6 along c). The plasmon is given for light polarised along b, where the crystal conducts best. That polarisation's ε₁ first rises through zero at 4.67 eV, but with an ε₂ of 5.0 that is too damped to count as a plasmon. With such a loss a zero counts only if its width is under a fifth of its energy, and this one's width is 3.66 eV. The lowest zero that is sharp, or has little loss, is the plasmon at 10.88 eV.", "Up to 8 eV, the mean ε₂ of the transitions between bands has local peaks of 8.7 at 3.2 eV and 6.1 at 5.7 eV. For light polarised along b, the ε₂ of the transitions between bands is already over 1 at 0.3 eV, the lowest energy that is looked at, so no onset is given. A clear window, in which it stays under 1 just above the plasmon, is looked for only where the plasmon lies under 5 eV.", "At 633 nm, depending on the polarisation, it reflects 64% along a, 68% along b and 65% along c, a contrast of 4 points.", "The absorption of a small sphere of it in water has no strong, clear peak between 0.5 and 5 eV, but rises to 65 μm² per μm³ by 5 eV. The sphere's plasmon needs ε₁ near −3.5 and a small ε₂.", "From 5.21 eV to 5.74 eV, ε₁ is negative for one polarisation and positive for another, and that is the widest of several such stretches. But to count as hyperbolic it has to be larger in size than ε₂ in both, and no such range is 0.05 eV wide. Within that stretch it comes nearest at 5.58 eV, where ε is −1.2 + 6.4i along a, −0.16 + 5.3i along b and 1.2 + 6.3i along c."]}, "run_times": {"this_property": ["r²SCAN single point with independent-particle optics (5 atoms, 448 k-points, 112-point k-mesh for the optics, 101 bands, k·p interpolation between the k-points): 2.3 min on 4 vCPUs (Intel Xeon)."]}}